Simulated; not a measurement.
{"formula": "Ca2Co2O5", "space_group": "Pbcm", "property": "electric field gradients and quadrupole couplings", "method": {"name": "r²SCAN+U (U = 2.3 eV on Co)", "program": "dft", "known_error": "In our tests on 74 crystals, none a known magnet or with a U, 83 quadrupole couplings lay typically 10% from the measured ones, but small ones can be far off, and in four salts with nearly degenerate d orbitals Fe's Mössbauer splittings were mostly 1.6 to 3 times too large."}, "notes": ["The gradients are for atoms at rest. Vzz is the tensor's principal value of largest size. A coupling is the size of eQVzz/h, for the isotope's tabulated quadrupole moment Q (Stone, IAEA, INDC(NDS)-0833, 2021). A site's number counts its element's sites in the structure's order.", "The gradients are those of the magnetic state, whose order, uneven filling of the orbitals or slight distortion can give a site a gradient or an asymmetry that the structure's symmetry forbids. Where it makes a site's atoms differ, the largest is given. An NQR line leaves out the hyperfine field of that order, which would split it.", "The remaining notes are on the crystal's structure and ground state.", "r²SCAN+U can choose the wrong magnetic order, or give one to a crystal that really has none."], "caution": "Some of these results are doubtful; see the notes after them.", "structure": {"cell": {"a": 5.236, "b": 10.939, "c": 14.938}, "sites": [["Ca", "8e", 0.0074, 0.2394, 0.108], ["Ca", "8e", 0.4901, 0.0103, 0.1081], ["Co", "4a", 0, 0, 0], ["Co", "4c", 0.5002, 0.25, 0], ["Co", "4d", 0.0447, 0.4704, 0.25], ["Co", "4d", 0.454, 0.7798, 0.25], ["O", "4d", 0.0848, 0.8053, 0.25], ["O", "4d", 0.4135, 0.4445, 0.25], ["O", "8e", 0.0203, 0.0303, 0.1398], ["O", "8e", 0.2475, 0.626, 0.5109], ["O", "8e", 0.2523, 0.1239, 0.5155], ["O", "8e", 0.4873, 0.2195, 0.1396]], "relaxed_in": "r²SCAN+U (U = 2.3 eV on Co)", "starting_structure": "a measured one from the Crystallography Open Database"}, "values": {"sites": {"Ca1": {"Vzz_1e21_V_per_m2": 2.11, "asymmetry": 0.67, "isotope": "43Ca", "quadrupole_coupling_size_MHz": 2.09, "highest_NQR_line_MHz": 0.426}, "Ca2": {"Vzz_1e21_V_per_m2": 2.21, "asymmetry": 0.52, "isotope": "43Ca", "quadrupole_coupling_size_MHz": 2.18, "highest_NQR_line_MHz": 0.454}, "Co1": {"Vzz_1e21_V_per_m2": -10.9, "asymmetry": 0.93, "Vzz_axis": "at 74° to its shortest bond (to O)", "isotope": "59Co", "quadrupole_coupling_size_MHz": 110, "highest_NQR_line_MHz": 21.5}, "Co2": {"Vzz_1e21_V_per_m2": -10.7, "asymmetry": 0.98, "isotope": "59Co", "quadrupole_coupling_size_MHz": 109, "highest_NQR_line_MHz": 20.8}, "Co3": {"Vzz_1e21_V_per_m2": -8.28, "asymmetry": 0.91, "Vzz_axis": "at 66° to its shortest bond (to O)", "isotope": "59Co", "quadrupole_coupling_size_MHz": 84.1, "highest_NQR_line_MHz": 16.4}, "Co4": {"Vzz_1e21_V_per_m2": -8.14, "asymmetry": 0.87, "Vzz_axis": "at 66° to its shortest bond (to O)", "isotope": "59Co", "quadrupole_coupling_size_MHz": 82.6, "highest_NQR_line_MHz": 16.3}, "O1": {"Vzz_1e21_V_per_m2": 3.94, "asymmetry": 0.69, "isotope": "17O", "quadrupole_coupling_size_MHz": 2.44, "highest_NQR_line_MHz": 0.678}, "O2": {"Vzz_1e21_V_per_m2": 4.05, "asymmetry": 0.62, "isotope": "17O", "quadrupole_coupling_size_MHz": 2.5, "highest_NQR_line_MHz": 0.706}, "O3": {"Vzz_1e21_V_per_m2": 5.63, "asymmetry": 0.13, "isotope": "17O", "quadrupole_coupling_size_MHz": 3.48, "highest_NQR_line_MHz": 1.04}, "O4": {"Vzz_1e21_V_per_m2": 12.1, "asymmetry": 0.06, "isotope": "17O", "quadrupole_coupling_size_MHz": 7.51, "highest_NQR_line_MHz": 2.25}, "O5": {"Vzz_1e21_V_per_m2": 12.1, "asymmetry": 0.05, "isotope": "17O", "quadrupole_coupling_size_MHz": 7.5, "highest_NQR_line_MHz": 2.25}, "O6": {"Vzz_1e21_V_per_m2": 5.61, "asymmetry": 0.14, "isotope": "17O", "quadrupole_coupling_size_MHz": 3.47, "highest_NQR_line_MHz": 1.04}}}, "ground_state": {"method": "r²SCAN+U", "program": "dft", "energy_above_hull_meV_per_atom": 70, "magnetic_order": "ferrimagnetic"}, "notes_on_the_results": {"notes": ["By Löwdin's projections, Co1's d orbitals hold 7.14 electrons, and dxy + dx²−y² − (dxz + dyz)/2 − dz² is −0.48, with z along the axis of Vzz; Co2's d orbitals hold 7.14 electrons, and dxy + dx²−y² − (dxz + dyz)/2 − dz² is −0.47, with z along the axis of Vzz; Co3's d orbitals hold 6.99 electrons, and dxy + dx²−y² − (dxz + dyz)/2 − dz² is −0.43, with z along the axis of Vzz. These counts move charge from anions to cations, so they compare only between sites with like neighbours, and to about 0.03 electron. A positive imbalance makes Vzz more positive, but uneven p orbitals, which aren't counted, often outweigh it.", "At Ca1, Ca2, O1, O2, O3, O4, O5 and O6, a coarser mesh of k-points may change the gradient by up to a quarter, or by 0.04 × 10²¹ V/m² where it is small.", "Where the asymmetry is near 1, Vzz's sign and axis say little.", "The remaining notes are on the crystal's structure and ground state.", "The electrons with a U may settle in several states, and this is the lowest that a search found in this cell.", "The crystal comes out as a metal with its U, which suits insulators: a U favours moments, and an order of charges or orbitals that would open a gap can be missed."]}, "run_times": {"this_property": ["r²SCAN+U single point with electric field gradients, 2 runs (72 atoms, spin-polarised): 5.7 min (72 k-points) and 22 min (120 k-points) on 16 vCPUs.", "r²SCAN+U single point (72 atoms, 120 k-points, spin-polarised): 9.4 min on 32 vCPUs (Intel Xeon).", "Together these used 12 vCPU-hours."]}}